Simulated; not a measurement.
{"formula": "CuAgAu", "space_group": "P2_1/m", "property": "electric field gradients and quadrupole couplings", "method": {"name": "r²SCAN", "program": "dft", "known_error": "These runs use's own PAW data, which differ from the ground state's."}, "notes": ["The gradients are for atoms at rest. Vzz is the tensor's principal value of largest size. A coupling is the size of eQVzz/h, for the isotope's tabulated quadrupole moment Q (Stone, IAEA, INDC(NDS)-0833, 2021).", "Spin–orbit coupling is left out, which can move the gradients at and beside Au. In our tests it moved some heavy elements' by next to nothing, and Bi's in Bi₂Se₃ by over half."], "caution": "Some of these results are doubtful; see the notes after them.", "values": {"sites": {"Cu": {"Vzz_1e21_V_per_m2": 1.61, "asymmetry": 0.13, "isotope": "63Cu", "quadrupole_coupling_size_MHz": 8.58, "highest_NQR_line_MHz": 4.3}, "Ag": {"Vzz_1e21_V_per_m2": 1.08, "asymmetry": 0.07}, "Au": {"Vzz_1e21_V_per_m2": -13.8, "asymmetry": 0.02, "Vzz_axis": "along a (towards a neighbouring Au)", "isotope": "197Au", "quadrupole_coupling_size_MHz": 183, "highest_NQR_line_MHz": 91.3}}}, "structure": {"cell": {"a": 2.818, "b": 4.148, "c": 8.073, "beta": 99.92}, "sites": [["Cu", "2e", 0.0381, 0.25, 0.0825], ["Ag", "2e", 0.2068, 0.25, 0.4136], ["Au", "2e", 0.3952, 0.25, 0.787]], "relaxed_in": "r²SCAN", "starting_structure": "a calculated one from the Alexandria database"}, "ground_state": {"method": "r²SCAN", "program": "dft", "energy_above_hull_meV_per_atom": 39, "magnetic_order": "none"}, "notes_on_the_results": {"notes": ["By Löwdin's projections in the DFT code, Au's d orbitals hold 9.77 electrons, and dxy + dx²−y² − (dxz + dyz)/2 − dz² is +0.03, with z along the axis of Vzz. These counts move charge from anions to cations, so they compare only between sites with like neighbours, and to about 0.03 electron. A positive imbalance makes Vzz more positive, but uneven p orbitals, which aren't counted, often outweigh it.", "The gradient at Au is less sure than the known error says. Those of linear gold(I) were 11 to 38% too small, and those of square-planar gold(III) up to 1.9 mm/s off, most of all where the measured one is near zero.", "At Cu and Ag, a coarser mesh of k-points may change the gradient by up to a quarter, or by 0.04 × 10²¹ V/m² where it is small."]}, "run_times": {"this_property": ["r²SCAN single point with electric field gradients (6 atoms, 4,416 k-points): 73 s on 16 vCPUs (Intel Xeon).", "r²SCAN single point with electric field gradients on a coarser k-mesh as a check (6 atoms, 2,002 k-points): 47 s on 4 vCPUs (Intel Xeon).", "r²SCAN single point (6 atoms, 972 k-points): 53 s on 4 vCPUs (AMD EPYC).", "Together these used 26 vCPU-minutes."]}}